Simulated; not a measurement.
{"material": "P6₃/mmc Ti₂AlC(0001) on I4/mmm TiH₂(101)", "family": "joints between two conductors", "design": {"substrate": "TiH2", "film": "Ti2AlC", "fit": 1}, "method": "One abrupt interface between two stoichiometric slabs in vacuum, at 0 K, with the film strained to the substrate. Indices are on the axes of each space group's standard setting. Each crystal was relaxed beforehand in r²SCAN+rVV10 in VASP. The learned potential PET-MAD ranked its faces and endings, and with D3 chose the arrangement, and but for magnetic metals and some other magnets set the film's thinning and inner displacements and each slab's far face, which DFT holds as they are. r²SCAN+rVV10 in our DFT code (PAW, 480 eV, dipole correction) relaxed up to 6 Å on each side of the interface, and the same atoms of each slab alone, for up to three pairs of endings. The values are those of the pair with the highest work of separation less the cost of its two cuts, which is the potential's less what the bare slabs gain in DFT.", "check_against_measurements": {"summary": "The works were compared with published values for 30 pairs. The 6 pairs of solid elements, whose values rest on estimated surface energies, were 0.27 J/m² off (root mean square), but the 24 of a metal on a carbide, nitride or boride, mostly measured as liquid drops and then raised by 28% (the median by which the solid metals' calculated surface energies exceed their liquids' measured surface tensions), were 1.3 J/m² too high on average, and their differences hardly beat predicting none (1.15 against 1.26 J/m²). The work functions of 41 faces, nearly all of elements, were 0.31 eV off, and 0.11 eV too low on average. Works between other compounds, and the distance, are unchecked. About a fifth of the library was added after this comparison: most of its magnets, ordered alloys and semimetals, every crystal of over 24 atoms, and those with Pr, Nd or a noble gas.", "properties": {"work of separation": {"bar": "missed, with an error in a change of 1.18 J/m², against a bar of 0.45 and 1.44 for predicting no change", "least_change_taken_as_resolved": "1.45 J/m²"}, "contact potential": {"bar": "missed, with an error in a change of 0.41 eV, against a bar of 0.30 and 0.82 for predicting no change", "least_change_taken_as_resolved": "0.45 eV"}}}, "warnings": ["Nothing tests whether the two crystals would react, or whether this interface could be grown. Other faces, endings or oxygen contents can give very different values."], "substrate": {"formula": "TiH2", "space_group": "I4/mmm", "lattice_lengths_A": [3.194, 3.194, 4.168], "face": "(101)", "cells_in_the_ending": 1, "outer_planes_before_relaxing": "H, Ti at 0.6 Å, H at 1.3 Å, H at 2.5 Å", "bare_work_function_eV": 4.14}, "film": {"formula": "Ti2AlC", "space_group": "P6_3/mmc", "lattice_lengths_A": [3.052, 3.052, 13.682], "face": "(0001)", "cells_in_the_ending": 1, "outer_planes_before_relaxing": "Ti, C at 1.1 Å, Ti at 2.3 Å", "note": "The lattice lengths are the unstrained crystal's, and the bare levels the strained film's.", "bare_work_function_eV": 4.77}, "fit": "1 cell of Ti₂AlC(0001) on 1 of TiH₂(101), with [2-1-10] along [11-1], in 8.4 Å² and 20 atoms; the film is strained by +4.7% and −0.7% in the plane and −0.9% along its normal", "values": {"work_of_separation_J_per_m2": 3.88, "shortest_distance_across_A": 1.9, "contact_potential_eV": 0.63}, "standard_errors": {}, "definitions": {"work_of_separation_J_per_m2": "The energy to part the interface into two relaxed slabs, with the film still strained.", "shortest_distance_across_A": "The shortest distance between an atom of the substrate and one of the film.", "contact_potential_eV": "The film's work function less the substrate's, on the bare faces that join."}, "search": ["the learned potential PET-MAD, with D3's dispersion, relaxed 32 placings of 2 pairs of endings, and has a work of separation of 4.21 J/m² for this one", "TiH₂ ends, before relaxing and in one cell of its face, in H, Ti at 0.6 Å, H at 1.3 Å, H at 2.5 Å", "Ti₂AlC ends, before relaxing and in one cell of its face, in Ti, C at 1.1 Å, Ti at 2.3 Å"], "other_endings": ["in the same DFT with Ti₂AlC ending in Al, Ti at 2.3 Å, which ranks 0.94 J/m² behind: contact potential +0.18 eV and work of separation 2.93 J/m² (its joined cell's furthest atom, of Ti, moved 0.24 Å)"], "bonding": "shortest distance across 1.90 Å (Ti–H, the film's atom first); contacts within 1.17 times their covalent radii and 0.7 Å of both atoms' shortest: Ti–H 11.9 per nm² at 1.90 Å", "structure": {"cell_A": [[3.073, 0.0, 0.0], [-1.413, 2.729, 0.0], [0.0, 0.0, 35.84]], "symbols": "H Ti H H Ti H H Ti H H Ti H Al Ti C Ti Al Ti C Ti", "substrate_atoms": 12, "positions_from_the_learned_potential_A": [[0.51, 1.54, 6.89], [-1.0, 2.46, 7.67], [1.96, 0.66, 8.26], [-1.06, 2.5, 9.52], [1.89, 0.71, 10.17], [0.36, 1.64, 10.79], [1.8, 0.76, 12.06], [0.27, 1.69, 12.67], [-1.26, 2.62, 13.31], [0.21, 1.74, 14.57], [-1.32, 2.68, 15.21], [1.65, 0.87, 15.86], [0.11, 1.82, 28.95], [1.63, 0.9, 26.74], [-1.36, 2.72, 25.59], [0.14, 1.81, 24.46], [1.65, 0.89, 22.23], [0.14, 1.8, 19.99], [-1.36, 2.72, 18.86], [1.63, 0.9, 17.75]], "relaxed_positions_A": [[0.51, 1.54, 6.89], [-1.0, 2.46, 7.67], [1.96, 0.66, 8.26], [-1.06, 2.5, 9.52], [1.89, 0.71, 10.17], [0.36, 1.64, 10.79], [1.81, 0.77, 12.07], [0.27, 1.7, 12.7], [-1.25, 2.63, 13.34], [0.21, 1.74, 14.6], [-1.31, 2.67, 15.26], [1.66, 0.87, 15.88], [0.06, 1.85, 29.03], [1.57, 0.93, 26.81], [-1.41, 2.74, 25.67], [0.09, 1.83, 24.54], [1.6, 0.91, 22.31], [0.07, 1.84, 20.04], [-1.44, 2.76, 18.92], [1.55, 0.94, 17.78]], "largest_force_eV_per_A": 0.059}, "run_times": ["structure search with the learned potential PET-MAD and D3 (20 atoms): 87 s on 16 vCPUs (AMD EPYC).", "r²SCAN+rVV10 relaxation of a slab in our DFT code, 5 runs (8 to 20 atoms): 14 to 105 s each on 16 vCPUs (AMD EPYC, Intel Xeon).", "r²SCAN+rVV10 single point of a slab in our DFT code, 5 runs (8 to 20 atoms): 7 to 22 s each on 16 vCPUs (AMD EPYC, Intel Xeon)."]}